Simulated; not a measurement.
{"formula": "Y2MgIr3Ga4", "space_group": "P-4m2", "property": "electric field gradients and quadrupole couplings", "method": {"name": "r²SCAN", "program": "dft", "known_error": "These runs use's own PAW data, which differ from the ground state's."}, "notes": ["The gradients are for atoms at rest. Vzz is the tensor's principal value of largest size. A coupling is the size of eQVzz/h, for the isotope's tabulated quadrupole moment Q (Stone, IAEA, INDC(NDS)-0833, 2021). A site's number counts its element's sites in the structure's order.", "Spin–orbit coupling is left out, which can move the gradients at and beside Ir. In our tests it moved some heavy elements' by next to nothing, and Bi's in Bi₂Se₃ by over half."], "caution": "Some of these results are doubtful; see the notes after them.", "values": {"sites": {"Y": {"Vzz_1e21_V_per_m2": 6.55, "asymmetry": 0.23}, "Mg": {"Vzz_1e21_V_per_m2": 1.16, "asymmetry": 0.0, "isotope": "25Mg", "quadrupole_coupling_size_MHz": 5.59, "highest_NQR_line_MHz": 1.68}, "Ir1": {"Vzz_1e21_V_per_m2": -16.2, "asymmetry": 0.0, "Vzz_axis": "along c", "isotope": "191Ir", "quadrupole_coupling_size_MHz": 319, "highest_NQR_line_MHz": 160}, "Ir2": {"Vzz_1e21_V_per_m2": -13.9, "asymmetry": 0.1, "Vzz_axis": "along c (towards a neighbouring Ga)", "isotope": "191Ir", "quadrupole_coupling_size_MHz": 275, "highest_NQR_line_MHz": 138}, "Ga1": {"Vzz_1e21_V_per_m2": -3.7, "asymmetry": 0.0, "isotope": "69Ga", "quadrupole_coupling_size_MHz": 15.3, "highest_NQR_line_MHz": 7.64}, "Ga2": {"Vzz_1e21_V_per_m2": -4.11, "asymmetry": 0.0, "isotope": "69Ga", "quadrupole_coupling_size_MHz": 17.0, "highest_NQR_line_MHz": 8.5}, "Ga3": {"Vzz_1e21_V_per_m2": 8.17, "asymmetry": 0.77, "isotope": "69Ga", "quadrupole_coupling_size_MHz": 33.8, "highest_NQR_line_MHz": 18.5}}}, "structure": {"cell": {"a": 4.019, "c": 11.317}, "sites": [["Y", "2g", 0, 0.5, 0.264], ["Mg", "1a", 0, 0, 0], ["Ir", "1b", 0.5, 0.5, 0], ["Ir", "2g", 0, 0.5, 0.6366], ["Ga", "1c", 0.5, 0.5, 0.5], ["Ga", "1d", 0, 0, 0.5], ["Ga", "2g", 0, 0.5, 0.8558]], "relaxed_in": "r²SCAN", "starting_structure": "a calculated one from the Alexandria database"}, "ground_state": {"method": "r²SCAN", "program": "dft", "energy_above_hull_meV_per_atom": 91, "magnetic_order": "none"}, "notes_on_the_results": {"notes": ["By Löwdin's projections in the DFT code, Ir1's d orbitals hold 8.26 electrons, and dxy + dx²−y² − (dxz + dyz)/2 − dz² is +0.09, with z along the axis of Vzz; Ir2's d orbitals hold 8.19 electrons, and dxy + dx²−y² − (dxz + dyz)/2 − dz² is +0.06, with z along the axis of Vzz. These counts move charge from anions to cations, so they compare only between sites with like neighbours, and to about 0.03 electron. A positive imbalance makes Vzz more positive, but uneven p orbitals, which aren't counted, often outweigh it.", "The gradient at Ir1 and Ir2 is less sure than the known error says.", "At Y, Mg, Ga1, Ga2 and Ga3, a coarser mesh of k-points may change the gradient by up to a quarter, or by 0.04 × 10²¹ V/m² where it is small."]}, "run_times": {"this_property": ["r²SCAN single point with electric field gradients (10 atoms, 2,000 k-points): 2.5 min on 4 vCPUs (Intel Xeon).", "r²SCAN single point with electric field gradients on a coarser k-mesh as a check (10 atoms, 968 k-points): 47 s on 4 vCPUs (Intel Xeon).", "r²SCAN single point (10 atoms, 432 k-points): 42 s on 4 vCPUs (Intel Xeon).", "Together these used 16 vCPU-minutes."]}}